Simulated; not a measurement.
{"formula": "KCr4O8", "space_group": "I4/m", "property": "magnetic ground state among collinear orders", "method": {"name": "r²SCAN", "program": "dft", "known_error": "On oxides and halides that come out as metals without a U in our tests, it told rightly whether a magnet has a net moment or is an antiferromagnet in 25 of 44, and gave moments to 32 of 38 that have no magnetic order. Its competing phases and elements may have used any of our builds. Put on one zero, their energies agreed within 0.13 meV per atom in nine of ten, but about one magnetic run in fifty ended in another state."}, "notes": ["The moments are spins alone, and a site's is that within a sphere whose radius is about 0.4 of its atom's shortest bond.", "A label such as O1 counts that element's sites, in the structure's order.", "The polarisation is averaged over about 0.1 eV.", "Without a U, r²SCAN can turn an insulating oxide or halide with moments into a metal.", "r²SCAN can give a metal moments that are too large, or that the real one lacks, and can choose the wrong order."], "caution": "Some of these results are doubtful; see the notes after them.", "structure": {"cell": {"a": 9.745, "c": 2.937}, "sites": [["K", "2a", 0, 0, 0], ["Cr", "8h", 0.1523, 0.3362, 0], ["O", "8h", 0.0398, 0.6627, 0], ["O", "8h", 0.2977, 0.6541, 0]], "relaxed_in": "r²SCAN", "starting_structure": "a calculated one from the Materials Project"}, "values": {"magnetic_order": "ferromagnetic", "kind_of_order_is_decided_in_this_method": true, "net_moment_μB_per_formula_unit": 9.0, "magnetisation_T": 0.75, "site_moments_μB": {"Cr": 1.94, "O1": -0.13}, "spin_polarisation_at_fermi_level_percent": 100, "whole_band_gap_of_the_insulating_spin_eV": 3.43, "list_of_orders": [{"order": "parallel spins", "energy_meV_per_magnetic_atom": 0}, {"order": "spins opposed in 1/4 of the Cr–Cr pairs at 2.94 Å and none at 3.41 Å", "energy_meV_per_magnetic_atom": 10.4}, {"order": "spins opposed in half of the Cr–Cr pairs at 2.94 Å and none at 3.41 Å", "energy_meV_per_magnetic_atom": 21}, {"order": "spins opposed in 1/8 of the Cr–Cr pairs at 2.94 Å and half at 3.41 Å", "energy_meV_per_magnetic_atom": 83}]}, "measured": ["The measured magnetic order is ferromagnetic, at low temperature (quoted by Arévalo‐López et al., Advanced Science, 2025).", "A real order can be non-collinear, or repeat over a longer distance than any of the few arrangements that are calculated.", "Measured: saturation moment per atom 0.68 μB."], "ground_state": {"method": "r²SCAN", "program": "dft", "energy_above_hull_meV_per_atom": 0}, "notes_on_the_results": {"notes": ["By their coarse meshes of k-points, the list's energies can be several meV off.", "This is the lowest state found from 17 collinear starts. The list's distances and energies, per Cr, are from rougher runs with fewer k-points, on the structure relaxed from parallel spins. The list leaves out further states, from +89 up.", "It is a half-metal, with its gap in the minority spin."]}}